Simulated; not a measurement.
{"series": "A molecule breaks one of a surface atom's bonds (the etchant: HX; the proton's relay: none; the surface: α-cristobalite SiO₂(101) with 4.9 X per nm²; the site: 1; the bond: to *O (a back bond); the atom's end groups: X₂; the atom's bonds to the solid: 2; the earlier steps: 1 × HX)", "what_changes": "the halogen X", "about": "These values are gathered from the members' own records, and the series may have further members that aren't given here. A pair of members is compared in the methods that have both. The methods disagree on it if two put it in opposite orders, each by more than any stated margin, and it's otherwise too close to tell if one is within that margin. Signs are counted likewise. A percentage is null where the mean size is within the margin. Agreement between methods doesn't show that they're right.", "quantities": [{"quantity": "the barrier from the lowest earlier minimum on the surface to the saddle, in eV", "methods_and_checks": ["Plane-wave PAW DFT on slabs in VASP 6.6.1, with no zero-point terms. A learned potential proposed the structures, r²SCAN+rVV10 converged them, and any other method is a single point on those. Where 17 saddles from the same search were set against experiments, mostly for small molecules on silicon and metals, r²SCAN+rVV10's energy from the gas was off by 0.38 eV on average (70% of their mean size), and too low in 16. Against seven measured activation energies of eliminations from silanes, halodisilanes and germanes in the gas, r²SCAN+rVV10 with zero-point terms was off by 0.18 eV on average (8%), and missed our mark on the changes between like reactions (0.28 eV off, or about 100% of their mean size). On those molecules ωB97M-V (7%) and CCSD(T) (5%) met our marks. The highest step of one atom's removal didn't predict the measured activation energies of eight whole etches of Si and SiO₂, and missed our mark. Three of those, all by halogens or their atoms, had a stage for which no path to a stable product was found, and the other five were off by 0.8 eV on average (about 80%). These checks, and any counts of repeated searches, are from calculations in our DFT code, another code. The quickest 26 of 28 steps that were searched afresh in both codes had the same sort of outcome, though in one a search found only a part of the path. Their r²SCAN+rVV10 barriers and other energies differed by a mean 0.018 eV (under 2%), and by at most 0.05 eV but for two reaction energies (0.13 and 0.28 eV), whose searches probably found different products. The other 2 weren't compared. RPBE has no dispersion term, so can put a state that dispersion binds, as it does a large adsorbed molecule, far too high. The methods' agreement is therefore also counted without it. A value “on a cluster” is a hybrid's on the slab, corrected to the named method on a cluster that is cut from it, and so isn't independent of that hybrid's."], "members": [{"member": "F", "r²SCAN+rVV10": 1.07, "CCSD(T) on a cluster": 1.28, "HSE06-D3(BJ)": 1.15, "rev-vdW-DF2": 1.01, "RPBE": 1.19, "ωB97M-V on a cluster": 1.16}, {"member": "Cl", "r²SCAN+rVV10": 1.56, "CCSD(T) on a cluster": 1.81, "HSE06-D3(BJ)": 1.6, "rev-vdW-DF2": 1.47, "RPBE": 1.69, "ωB97M-V on a cluster": 1.7}], "agreement": {"margin": 0.03, "all methods but CCSD(T) on a cluster and RPBE and ωB97M-V on a cluster": {"on_each_member's_sign": {"agree": 2, "disagree": 0}, "on_each_pair's_order": {"agree": 1, "disagree": 0}}, "all methods": {"on_each_member's_sign": {"agree": 2, "disagree": 0}, "on_each_pair's_order": {"agree": 1, "disagree": 0}}, "HSE06-D3(BJ) against r²SCAN+rVV10": {"on_each_member's_sign": {"agree": 2, "disagree": 0}, "on_each_pair's_order": {"agree": 1, "disagree": 0}, "mean_difference": 0.06, "mean_absolute_difference_as_percent_of_the_mean_size": 4.6, "mean_absolute_difference_in_changes_between_members_as_percent_of_their_mean_size": 8.2}, "rev-vdW-DF2 against r²SCAN+rVV10": {"on_each_member's_sign": {"agree": 2, "disagree": 0}, "on_each_pair's_order": {"agree": 1, "disagree": 0}, "mean_difference": -0.075, "mean_absolute_difference_as_percent_of_the_mean_size": 5.7, "mean_absolute_difference_in_changes_between_members_as_percent_of_their_mean_size": 6.1}, "CCSD(T) on a cluster against r²SCAN+rVV10": {"on_each_member's_sign": {"agree": 2, "disagree": 0}, "on_each_pair's_order": {"agree": 1, "disagree": 0}, "mean_difference": 0.23, "mean_absolute_difference_as_percent_of_the_mean_size": 17.5, "mean_absolute_difference_in_changes_between_members_as_percent_of_their_mean_size": 8.2}, "RPBE against r²SCAN+rVV10": {"on_each_member's_sign": {"agree": 2, "disagree": 0}, "on_each_pair's_order": {"agree": 1, "disagree": 0}, "mean_difference": 0.125, "mean_absolute_difference_as_percent_of_the_mean_size": 9.5, "mean_absolute_difference_in_changes_between_members_as_percent_of_their_mean_size": 2.0}, "ωB97M-V on a cluster against r²SCAN+rVV10": {"on_each_member's_sign": {"agree": 2, "disagree": 0}, "on_each_pair's_order": {"agree": 1, "disagree": 0}, "mean_difference": 0.115, "mean_absolute_difference_as_percent_of_the_mean_size": 8.7, "mean_absolute_difference_in_changes_between_members_as_percent_of_their_mean_size": 10.2}}}, {"quantity": "the largest rise on the whole way from the reactants to the products, any desorption included, in eV", "methods_and_checks": ["Plane-wave PAW DFT on slabs in VASP 6.6.1, with no zero-point terms. A learned potential proposed the structures, r²SCAN+rVV10 converged them, and any other method is a single point on those. Where 17 saddles from the same search were set against experiments, mostly for small molecules on silicon and metals, r²SCAN+rVV10's energy from the gas was off by 0.38 eV on average (70% of their mean size), and too low in 16. Against seven measured activation energies of eliminations from silanes, halodisilanes and germanes in the gas, r²SCAN+rVV10 with zero-point terms was off by 0.18 eV on average (8%), and missed our mark on the changes between like reactions (0.28 eV off, or about 100% of their mean size). On those molecules ωB97M-V (7%) and CCSD(T) (5%) met our marks. The highest step of one atom's removal didn't predict the measured activation energies of eight whole etches of Si and SiO₂, and missed our mark. Three of those, all by halogens or their atoms, had a stage for which no path to a stable product was found, and the other five were off by 0.8 eV on average (about 80%). These checks, and any counts of repeated searches, are from calculations in our DFT code, another code. The quickest 26 of 28 steps that were searched afresh in both codes had the same sort of outcome, though in one a search found only a part of the path. Their r²SCAN+rVV10 barriers and other energies differed by a mean 0.018 eV (under 2%), and by at most 0.05 eV but for two reaction energies (0.13 and 0.28 eV), whose searches probably found different products. The other 2 weren't compared. RPBE has no dispersion term, so can put a state that dispersion binds, as it does a large adsorbed molecule, far too high. The methods' agreement is therefore also counted without it. A value “on a cluster” is a hybrid's on the slab, corrected to the named method on a cluster that is cut from it, and so isn't independent of that hybrid's."], "members": [{"member": "F", "r²SCAN+rVV10": 1.07, "CCSD(T) on a cluster": 1.28, "HSE06-D3(BJ)": 1.15, "rev-vdW-DF2": 1.01, "RPBE": 1.28, "ωB97M-V on a cluster": 1.16}, {"member": "Cl", "r²SCAN+rVV10": 1.56, "CCSD(T) on a cluster": 1.81, "HSE06-D3(BJ)": 1.6, "rev-vdW-DF2": 1.47, "RPBE": 2.02, "ωB97M-V on a cluster": 1.7}], "agreement": {"margin": 0.03, "all methods but CCSD(T) on a cluster and RPBE and ωB97M-V on a cluster": {"on_each_member's_sign": {"agree": 2, "disagree": 0}, "on_each_pair's_order": {"agree": 1, "disagree": 0}}, "all methods": {"on_each_member's_sign": {"agree": 2, "disagree": 0}, "on_each_pair's_order": {"agree": 1, "disagree": 0}}, "HSE06-D3(BJ) against r²SCAN+rVV10": {"on_each_member's_sign": {"agree": 2, "disagree": 0}, "on_each_pair's_order": {"agree": 1, "disagree": 0}, "mean_difference": 0.06, "mean_absolute_difference_as_percent_of_the_mean_size": 4.6, "mean_absolute_difference_in_changes_between_members_as_percent_of_their_mean_size": 8.2}, "rev-vdW-DF2 against r²SCAN+rVV10": {"on_each_member's_sign": {"agree": 2, "disagree": 0}, "on_each_pair's_order": {"agree": 1, "disagree": 0}, "mean_difference": -0.075, "mean_absolute_difference_as_percent_of_the_mean_size": 5.7, "mean_absolute_difference_in_changes_between_members_as_percent_of_their_mean_size": 6.1}, "CCSD(T) on a cluster against r²SCAN+rVV10": {"on_each_member's_sign": {"agree": 2, "disagree": 0}, "on_each_pair's_order": {"agree": 1, "disagree": 0}, "mean_difference": 0.23, "mean_absolute_difference_as_percent_of_the_mean_size": 17.5, "mean_absolute_difference_in_changes_between_members_as_percent_of_their_mean_size": 8.2}, "RPBE against r²SCAN+rVV10": {"on_each_member's_sign": {"agree": 2, "disagree": 0}, "on_each_pair's_order": {"agree": 1, "disagree": 0}, "mean_difference": 0.335, "mean_absolute_difference_as_percent_of_the_mean_size": 25.5, "mean_absolute_difference_in_changes_between_members_as_percent_of_their_mean_size": 51.0}, "ωB97M-V on a cluster against r²SCAN+rVV10": {"on_each_member's_sign": {"agree": 2, "disagree": 0}, "on_each_pair's_order": {"agree": 1, "disagree": 0}, "mean_difference": 0.115, "mean_absolute_difference_as_percent_of_the_mean_size": 8.7, "mean_absolute_difference_in_changes_between_members_as_percent_of_their_mean_size": 10.2}}}, {"quantity": "the saddle's energy from the gas, in eV", "methods_and_checks": ["Plane-wave PAW DFT on slabs in VASP 6.6.1, with no zero-point terms. A learned potential proposed the structures, r²SCAN+rVV10 converged them, and any other method is a single point on those. Where 17 saddles from the same search were set against experiments, mostly for small molecules on silicon and metals, r²SCAN+rVV10's energy from the gas was off by 0.38 eV on average (70% of their mean size), and too low in 16. Against seven measured activation energies of eliminations from silanes, halodisilanes and germanes in the gas, r²SCAN+rVV10 with zero-point terms was off by 0.18 eV on average (8%), and missed our mark on the changes between like reactions (0.28 eV off, or about 100% of their mean size). On those molecules ωB97M-V (7%) and CCSD(T) (5%) met our marks. The highest step of one atom's removal didn't predict the measured activation energies of eight whole etches of Si and SiO₂, and missed our mark. Three of those, all by halogens or their atoms, had a stage for which no path to a stable product was found, and the other five were off by 0.8 eV on average (about 80%). These checks, and any counts of repeated searches, are from calculations in our DFT code, another code. The quickest 26 of 28 steps that were searched afresh in both codes had the same sort of outcome, though in one a search found only a part of the path. Their r²SCAN+rVV10 barriers and other energies differed by a mean 0.018 eV (under 2%), and by at most 0.05 eV but for two reaction energies (0.13 and 0.28 eV), whose searches probably found different products. The other 2 weren't compared. RPBE has no dispersion term, so can put a state that dispersion binds, as it does a large adsorbed molecule, far too high. The methods' agreement is therefore also counted without it. A value “on a cluster” is a hybrid's on the slab, corrected to the named method on a cluster that is cut from it, and so isn't independent of that hybrid's."], "members": [{"member": "F", "r²SCAN+rVV10": 0.8, "CCSD(T) on a cluster": 1.13, "HSE06-D3(BJ)": 0.99, "rev-vdW-DF2": 0.82, "RPBE": 1.28, "ωB97M-V on a cluster": 1.0}, {"member": "Cl", "r²SCAN+rVV10": 1.41, "CCSD(T) on a cluster": 1.68, "HSE06-D3(BJ)": 1.45, "rev-vdW-DF2": 1.35, "RPBE": 2.02, "ωB97M-V on a cluster": 1.56}], "agreement": {"margin": 0.03, "all methods but CCSD(T) on a cluster and RPBE and ωB97M-V on a cluster": {"on_each_member's_sign": {"agree": 2, "disagree": 0}, "on_each_pair's_order": {"agree": 1, "disagree": 0}}, "all methods": {"on_each_member's_sign": {"agree": 2, "disagree": 0}, "on_each_pair's_order": {"agree": 1, "disagree": 0}}, "HSE06-D3(BJ) against r²SCAN+rVV10": {"on_each_member's_sign": {"agree": 2, "disagree": 0}, "on_each_pair's_order": {"agree": 1, "disagree": 0}, "mean_difference": 0.115, "mean_absolute_difference_as_percent_of_the_mean_size": 10.4, "mean_absolute_difference_in_changes_between_members_as_percent_of_their_mean_size": 24.6}, "rev-vdW-DF2 against r²SCAN+rVV10": {"on_each_member's_sign": {"agree": 2, "disagree": 0}, "on_each_pair's_order": {"agree": 1, "disagree": 0}, "mean_difference": -0.02, "mean_absolute_difference_as_percent_of_the_mean_size": 3.6, "mean_absolute_difference_in_changes_between_members_as_percent_of_their_mean_size": 13.1}, "CCSD(T) on a cluster against r²SCAN+rVV10": {"on_each_member's_sign": {"agree": 2, "disagree": 0}, "on_each_pair's_order": {"agree": 1, "disagree": 0}, "mean_difference": 0.3, "mean_absolute_difference_as_percent_of_the_mean_size": 27.1, "mean_absolute_difference_in_changes_between_members_as_percent_of_their_mean_size": 9.8}, "RPBE against r²SCAN+rVV10": {"on_each_member's_sign": {"agree": 2, "disagree": 0}, "on_each_pair's_order": {"agree": 1, "disagree": 0}, "mean_difference": 0.545, "mean_absolute_difference_as_percent_of_the_mean_size": 49.3, "mean_absolute_difference_in_changes_between_members_as_percent_of_their_mean_size": 21.3}, "ωB97M-V on a cluster against r²SCAN+rVV10": {"on_each_member's_sign": {"agree": 2, "disagree": 0}, "on_each_pair's_order": {"agree": 1, "disagree": 0}, "mean_difference": 0.175, "mean_absolute_difference_as_percent_of_the_mean_size": 15.8, "mean_absolute_difference_in_changes_between_members_as_percent_of_their_mean_size": 8.2}}}, {"quantity": "the adsorption energy, in eV", "methods_and_checks": ["Plane-wave PAW DFT on slabs in VASP 6.6.1, with no zero-point terms. A learned potential proposed the structures, r²SCAN+rVV10 converged them, and any other method is a single point on those. Where 17 saddles from the same search were set against experiments, mostly for small molecules on silicon and metals, r²SCAN+rVV10's energy from the gas was off by 0.38 eV on average (70% of their mean size), and too low in 16. Against seven measured activation energies of eliminations from silanes, halodisilanes and germanes in the gas, r²SCAN+rVV10 with zero-point terms was off by 0.18 eV on average (8%), and missed our mark on the changes between like reactions (0.28 eV off, or about 100% of their mean size). On those molecules ωB97M-V (7%) and CCSD(T) (5%) met our marks. The highest step of one atom's removal didn't predict the measured activation energies of eight whole etches of Si and SiO₂, and missed our mark. Three of those, all by halogens or their atoms, had a stage for which no path to a stable product was found, and the other five were off by 0.8 eV on average (about 80%). These checks, and any counts of repeated searches, are from calculations in our DFT code, another code. The quickest 26 of 28 steps that were searched afresh in both codes had the same sort of outcome, though in one a search found only a part of the path. Their r²SCAN+rVV10 barriers and other energies differed by a mean 0.018 eV (under 2%), and by at most 0.05 eV but for two reaction energies (0.13 and 0.28 eV), whose searches probably found different products. The other 2 weren't compared. RPBE has no dispersion term, so can put a state that dispersion binds, as it does a large adsorbed molecule, far too high. The methods' agreement is therefore also counted without it. A value “on a cluster” is a hybrid's on the slab, corrected to the named method on a cluster that is cut from it, and so isn't independent of that hybrid's."], "members": [{"member": "F", "r²SCAN+rVV10": -0.27, "CCSD(T) on a cluster": -0.15, "HSE06-D3(BJ)": -0.17, "rev-vdW-DF2": -0.19, "RPBE": 0.09, "ωB97M-V on a cluster": -0.16}, {"member": "Cl", "r²SCAN+rVV10": -0.15, "CCSD(T) on a cluster": -0.13, "HSE06-D3(BJ)": -0.15, "rev-vdW-DF2": -0.12, "RPBE": 0.33, "ωB97M-V on a cluster": -0.14}], "agreement": {"margin": 0.03, "all methods but CCSD(T) on a cluster and RPBE and ωB97M-V on a cluster": {"on_each_member's_sign": {"agree": 2, "disagree": 0}, "on_each_pair's_order": {"agree": 0, "disagree": 0, "too_close_to_tell": 1}}, "all methods": {"on_each_member's_sign": {"agree": 0, "disagree": 2}, "on_each_pair's_order": {"agree": 0, "disagree": 0, "too_close_to_tell": 1}}, "HSE06-D3(BJ) against r²SCAN+rVV10": {"on_each_member's_sign": {"agree": 2, "disagree": 0}, "on_each_pair's_order": {"agree": 0, "disagree": 0, "too_close_to_tell": 1}, "mean_difference": 0.05, "mean_absolute_difference_as_percent_of_the_mean_size": 23.8, "mean_absolute_difference_in_changes_between_members_as_percent_of_their_mean_size": 83.3}, "rev-vdW-DF2 against r²SCAN+rVV10": {"on_each_member's_sign": {"agree": 2, "disagree": 0}, "on_each_pair's_order": {"agree": 1, "disagree": 0}, "mean_difference": 0.055, "mean_absolute_difference_as_percent_of_the_mean_size": 26.2, "mean_absolute_difference_in_changes_between_members_as_percent_of_their_mean_size": 41.7}, "CCSD(T) on a cluster against r²SCAN+rVV10": {"on_each_member's_sign": {"agree": 2, "disagree": 0}, "on_each_pair's_order": {"agree": 0, "disagree": 0, "too_close_to_tell": 1}, "mean_difference": 0.07, "mean_absolute_difference_as_percent_of_the_mean_size": 33.3, "mean_absolute_difference_in_changes_between_members_as_percent_of_their_mean_size": 83.3}, "RPBE against r²SCAN+rVV10": {"on_each_member's_sign": {"agree": 0, "disagree": 2}, "on_each_pair's_order": {"agree": 1, "disagree": 0}, "mean_difference": 0.42, "mean_absolute_difference_as_percent_of_the_mean_size": 200.0, "mean_absolute_difference_in_changes_between_members_as_percent_of_their_mean_size": 100.0}, "ωB97M-V on a cluster against r²SCAN+rVV10": {"on_each_member's_sign": {"agree": 2, "disagree": 0}, "on_each_pair's_order": {"agree": 0, "disagree": 0, "too_close_to_tell": 1}, "mean_difference": 0.06, "mean_absolute_difference_as_percent_of_the_mean_size": 28.6, "mean_absolute_difference_in_changes_between_members_as_percent_of_their_mean_size": 83.3}}}, {"quantity": "the reaction energy, in eV", "methods_and_checks": ["Plane-wave PAW DFT on slabs in VASP 6.6.1, with no zero-point terms. A learned potential proposed the structures, r²SCAN+rVV10 converged them, and any other method is a single point on those. Where 17 saddles from the same search were set against experiments, mostly for small molecules on silicon and metals, r²SCAN+rVV10's energy from the gas was off by 0.38 eV on average (70% of their mean size), and too low in 16. Against seven measured activation energies of eliminations from silanes, halodisilanes and germanes in the gas, r²SCAN+rVV10 with zero-point terms was off by 0.18 eV on average (8%), and missed our mark on the changes between like reactions (0.28 eV off, or about 100% of their mean size). On those molecules ωB97M-V (7%) and CCSD(T) (5%) met our marks. The highest step of one atom's removal didn't predict the measured activation energies of eight whole etches of Si and SiO₂, and missed our mark. Three of those, all by halogens or their atoms, had a stage for which no path to a stable product was found, and the other five were off by 0.8 eV on average (about 80%). These checks, and any counts of repeated searches, are from calculations in our DFT code, another code. The quickest 26 of 28 steps that were searched afresh in both codes had the same sort of outcome, though in one a search found only a part of the path. Their r²SCAN+rVV10 barriers and other energies differed by a mean 0.018 eV (under 2%), and by at most 0.05 eV but for two reaction energies (0.13 and 0.28 eV), whose searches probably found different products. The other 2 weren't compared. RPBE has no dispersion term, so can put a state that dispersion binds, as it does a large adsorbed molecule, far too high. The methods' agreement is therefore also counted without it. A value “on a cluster” is a hybrid's on the slab, corrected to the named method on a cluster that is cut from it, and so isn't independent of that hybrid's."], "members": [{"member": "F", "note": "It's to the lowest product found, which is at another bond or site than the path. The path's own is -0.28 eV in r²SCAN+rVV10.", "r²SCAN+rVV10": -0.52, "HSE06-D3(BJ)": -0.41, "rev-vdW-DF2": -0.46, "RPBE": -0.29}, {"member": "Cl", "note": "It's to the lowest product found, which is at another bond or site than the path. The path's own is +0.93 eV in r²SCAN+rVV10.", "r²SCAN+rVV10": -0.02, "HSE06-D3(BJ)": -0.01, "rev-vdW-DF2": -0.03, "RPBE": 0.29}], "agreement": {"margin": 0.03, "all methods but RPBE": {"on_each_member's_sign": {"agree": 1, "disagree": 0, "too_close_to_tell": 1}, "on_each_pair's_order": {"agree": 1, "disagree": 0}}, "all methods": {"on_each_member's_sign": {"agree": 1, "disagree": 0, "too_close_to_tell": 1}, "on_each_pair's_order": {"agree": 1, "disagree": 0}}, "HSE06-D3(BJ) against r²SCAN+rVV10": {"on_each_member's_sign": {"agree": 1, "disagree": 0, "too_close_to_tell": 1}, "on_each_pair's_order": {"agree": 1, "disagree": 0}, "mean_difference": 0.06, "mean_absolute_difference_as_percent_of_the_mean_size": 22.2, "mean_absolute_difference_in_changes_between_members_as_percent_of_their_mean_size": 20.0}, "rev-vdW-DF2 against r²SCAN+rVV10": {"on_each_member's_sign": {"agree": 1, "disagree": 0, "too_close_to_tell": 1}, "on_each_pair's_order": {"agree": 1, "disagree": 0}, "mean_difference": 0.025, "mean_absolute_difference_as_percent_of_the_mean_size": 13.0, "mean_absolute_difference_in_changes_between_members_as_percent_of_their_mean_size": 14.0}, "RPBE against r²SCAN+rVV10": {"on_each_member's_sign": {"agree": 1, "disagree": 0, "too_close_to_tell": 1}, "on_each_pair's_order": {"agree": 1, "disagree": 0}, "mean_difference": 0.27, "mean_absolute_difference_as_percent_of_the_mean_size": 100.0, "mean_absolute_difference_in_changes_between_members_as_percent_of_their_mean_size": 16.0}}}]}